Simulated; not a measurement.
{"formula": "YWN3", "space_group": "Cmcm", "property": "Bader charges", "method": {"name": "r²SCAN, with Bader's analysis of the density", "program": "our DFT code", "known_error": "In our tests on over 100 crystals, our DFT code's and VASP's mean charges of an element differed by 0.01 e in the median, and by about 0.3 e at most, in perchlorates, where our DFT code's match a calculation with all the electrons."}, "notes": ["A Bader charge is not an oxidation state: in a salt it's usually smaller, and in an alloy it also counts how the atoms share the space.", "Our own script averages the atoms' charges, and gives any maximum of the density on a bond between two like atoms of a non-metal or metalloid to those atoms.", "The values leave out spin–orbit coupling.", "The remaining notes are on the crystal's structure and ground state.", "The gap in r²SCAN is typically 20 to 30% too narrow, by our tests."], "caution": "The crystal's structure or ground state is in some doubt; see the notes after the results.", "values": {"mean_charges_e": {"Y": 2.15, "W": 2.45, "N": -1.53}, "mean_basin_volumes_Å3": {"Y": 12.6, "W": 11.9, "N": 14.5}}, "structure": {"cell": {"a": 3.434, "b": 13.166, "c": 6.029}, "sites": [["Y", "4c", 0, 0.1846, 0.25], ["W", "4c", 0, 0.429, 0.25], ["N", "4c", 0, 0.9965, 0.25], ["N", "8f", 0, 0.3404, 0.0186]], "relaxed_in": "r²SCAN", "starting_structure": "a calculated one from the Materials Project"}, "ground_state": {"method": "r²SCAN", "program": "our DFT code", "energy_above_hull_meV_per_atom": 28, "magnetic_order": "none"}, "notes_on_the_results": {"notes": ["The remaining notes are on the crystal's structure and ground state.", "The crystal lies 28 meV per atom above another structure of this formula, one from our own calculations in space group Pnma."]}, "run_times": {"this_property": ["Our DFT code, r²SCAN single point with Bader charges (10 atoms, 270 k-points): 15 s on 4 vCPUs (AMD EPYC)."]}}